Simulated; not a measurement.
{"formula": "Ba3AuZn3", "space_group": "C2/m", "property": "electric field gradients and quadrupole couplings", "method": {"name": "r²SCAN", "program": "dft", "known_error": "These runs use's own PAW data, which differ from the ground state's."}, "notes": ["The gradients are for atoms at rest. Vzz is the tensor's principal value of largest size. A coupling is the size of eQVzz/h, for the isotope's tabulated quadrupole moment Q (Stone, IAEA, INDC(NDS)-0833, 2021). A site's number counts its element's sites in the structure's order.", "Spin–orbit coupling is left out, which can move the gradients at and beside Au. In our tests it moved some heavy elements' by next to nothing, and Bi's in Bi₂Se₃ by over half."], "structure": {"cell": {"a": 11.939, "b": 4.687, "c": 16.608, "beta": 108.68}, "sites": [["Ba", "4i", 0.0237, 0, 0.3933], ["Ba", "4i", 0.1083, 0, 0.9213], ["Ba", "4i", 0.2475, 0, 0.2384], ["Au", "4i", 0.2687, 0, 0.6108], ["Zn", "4i", 0.3227, 0, 0.4603], ["Zn", "4i", 0.4112, 0, 0.9213], ["Zn", "4i", 0.451, 0, 0.7641]], "relaxed_in": "r²SCAN", "starting_structure": "a calculated one from the Alexandria database"}, "values": {"sites": {"Ba1": {"Vzz_1e21_V_per_m2": 6.4, "asymmetry": 0.08, "isotope": "137Ba", "quadrupole_coupling_size_MHz": 36.5, "highest_NQR_line_MHz": 18.3}, "Ba2": {"Vzz_1e21_V_per_m2": 4.24, "asymmetry": 0.02, "isotope": "137Ba", "quadrupole_coupling_size_MHz": 24.2, "highest_NQR_line_MHz": 12.1}, "Ba3": {"Vzz_1e21_V_per_m2": 5.83, "asymmetry": 0.64, "isotope": "137Ba", "quadrupole_coupling_size_MHz": 33.3, "highest_NQR_line_MHz": 17.7}, "Au": {"Vzz_1e21_V_per_m2": 18.0, "asymmetry": 0.66, "Vzz_axis": "at 84° to its shortest bond (to Zn)", "isotope": "197Au", "quadrupole_coupling_size_MHz": 239, "highest_NQR_line_MHz": 128}, "Zn1": {"Vzz_1e21_V_per_m2": -3.51, "asymmetry": 0.71, "isotope": "67Zn", "quadrupole_coupling_size_MHz": 10.4, "highest_NQR_line_MHz": 2.87}, "Zn2": {"Vzz_1e21_V_per_m2": -6.18, "asymmetry": 0.43, "isotope": "67Zn", "quadrupole_coupling_size_MHz": 18.2, "highest_NQR_line_MHz": 5.29}, "Zn3": {"Vzz_1e21_V_per_m2": -5.9, "asymmetry": 0.5, "isotope": "67Zn", "quadrupole_coupling_size_MHz": 17.4, "highest_NQR_line_MHz": 5.0}}}, "ground_state": {"method": "r²SCAN", "program": "dft", "energy_above_hull_meV_per_atom": 50, "magnetic_order": "none"}, "notes_on_the_results": {"notes": ["By Löwdin's projections in the DFT code, Au's d orbitals hold 9.73 electrons, and dxy + dx²−y² − (dxz + dyz)/2 − dz² is 0.00, with z along the axis of Vzz. These counts move charge from anions to cations, so they compare only between sites with like neighbours, and to about 0.03 electron. A positive imbalance makes Vzz more positive, but uneven p orbitals, which aren't counted, often outweigh it.", "The gradient at Au is less sure than the known error says. Those of linear gold(I) were 11 to 38% too small, and those of square-planar gold(III) up to 1.9 mm/s off, most of all where the measured one is near zero.", "At Ba1, Ba2, Ba3, Zn1, Zn2 and Zn3, a coarser mesh of k-points may change the gradient by up to a quarter, or by 0.04 × 10²¹ V/m² where it is small."]}, "run_times": {"this_property": ["r²SCAN single point with electric field gradients (14 atoms, 480 k-points): 42 s on 16 vCPUs (Intel Xeon).", "r²SCAN single point with electric field gradients on a coarser k-mesh as a check (14 atoms, 225 k-points): 58 s on 4 vCPUs (Intel Xeon).", "r²SCAN single point (14 atoms, 225 k-points): 34 s on 16 vCPUs (AMD EPYC).", "Together these used 24 vCPU-minutes."]}}